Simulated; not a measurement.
{"step": "Ir(CH2CHCH2)3* → Ir(CH2CHCH2)2* + CH2CHCH2*", "face": "IrAl(110)", "about": "Part of a network of reactions for the thermal atomic layer deposition of IrAl on itself. The slab was cut from the crystal at rev-vdW-DF2's lattice (a = 3.006 Å), and is 6.5 Å thick, with its lowest 50% of atoms held and Al and Ir outermost. In rev-vdW-DF2 it had the lowest surface energy, by only 1 to 3%, of 8 endings of 5 low-index faces that aren't polar, each in its smallest cell, at chemical potentials midway between those of the film's equilibria with its two neighbouring solids. In rev-vdW-DF2's tests of this slab with Cl, CO and an adatom, a finer k-mesh than the energies' moved an energy of adsorption by up to 0.04 eV (2.2%), a wider cell (where the site was the same) by 0.02 eV (1.0%), and more held layers by 0.08 eV (4.1%), where the percentages are of those energies' mean size.", "method": "Plane-wave PAW DFT in our DFT code. rev-vdW-DF2 made the structures and vibrations, from starts that learned potentials proposed, and r²SCAN+rVV10, optB88-vdW and RPBE are single points on those structures. optB88-vdW is close kin to rev-vdW-DF2, so their agreement shows little, and RPBE has no dispersion, so it binds large fragments too weakly. A star marks what is adsorbed. Each fragment is alone in its cell on a clean face, where a film that grows is crowded and rough. Energies are electronic, with no zero-point energy unless they say so. The slab is Al56Ir56, with its lowest 56 atoms held, in a cell of 1.79 nm² by 27.5 Å, with a dipole correction. Its k-mesh is 2×2 shifted for structures and 2×2 shifted for energies, which are extrapolated from a Gaussian smearing of 0.2 eV. Each energy had a search for lower electronic states. rev-vdW-DF2's also tested for a magnet, and the other methods have spin only where it found one. Wavenumbers are with the slab held still, so by the reduced mass the stretch of a bond to one of its atoms is too low, by up to about half where that atom is much the lighter. Reactants and products are each at their lowest found, and apart, from runs that aren't among those timed here. For a metal complex that any cycle doses, a whole silane, H2, O2, O3 and N2O, that is only among the forms in which it lands from the gas. Free molecules and solids were relaxed in rev-vdW-DF2 too, in cells and meshes of their own, and each method has one cutoff for them and the slab. Atoms count as bonded within 1.22 times the sum of their covalent radii plus 0.1 Å, and hollows of different stacking aren't told apart.", "search": "The learned potential PET-MAD began 64 scans, and refined the lowest. Another learned potential climbed from 32 copies of the lowest tops. DFT tried 4 of the lowest paths, and a lower one may exist. Moves between sites and conformers are taken to be faster than the step. One calculator jumped between all these structures, which is the likely cause of any warning on its trajectory's energy.", "known_errors": ["Against 15 barriers of small molecules on Ru, Rh, Ir and NiAl, derived from measurements (three are those of functionals that match molecular beams, one of them RPBE), the mean absolute error was 0.41 eV (46% of the mean size) in rev-vdW-DF2, 0.50 (55%) in r²SCAN+rVV10, 0.35 (39%) in optB88-vdW and 0.16 (18%) in RPBE. On average rev-vdW-DF2 put the 7 from the gas 0.56 eV (77%) too low, the 5 splittings on the surface 0.29 eV (31%) too low and the 3 recombinations 0.28 eV (22%) too high. In rev-vdW-DF2, 29 differences between them of over 0.2 eV (0.87 on average) were 58% off, and 86% had the right sign. So rev-vdW-DF2 missed our pass mark (0.2 eV and 25%, with differences under 50% off and 85% right in sign). RPBE met it. Trends between faces are barely tested. No measured case had a halogen, a precursor or a large ligand, or was on Mo or a silicide.", "In all 26 whole reactions that were checked against tabulated enthalpies (of metal halides, carbonyls and RuO₄), all four methods put the way from the gaseous precursor to the film too far uphill, by a mean 1.6 to 1.9 eV a molecule (47% to 57% of the mean size). Their spread doesn't show this error, and how it's shared among the steps is unknown.", "A random 162 steps were searched again on PET-MAD alone, about three times as hard and from another seed. In rev-vdW-DF2 its top was over 0.1 eV lower (about 14% of a typical barrier) in 24, and that much higher in 11. Only 10 of the lower ones were converged saddles that lead to the products, and those were at most 0.5 eV lower.", "As a test of the program alone, VASP made r²SCAN+rVV10 single points on the same structures for 1099 steps of smaller fragments without spin. Its barriers differed from our DFT code's by a mean 0.004 eV (0.6% of their mean size), and by at most 0.03."], "outcome": "On the lowest proposed path DFT couldn't converge this step's saddle, so the barrier is only an estimate, which may be too high or too low. The top is no stationary point: DFT relaxed it with its reacting coordinates held where PET-MAD's path was highest, and with springs on any other bond within the adsorbate that was about to part. Its distances from the slab were held too, as a first relaxation slid away from that point or was otherwise unsound. ", "reaction_energy_eV": {"rev-vdW-DF2": -2.77, "r²SCAN+rVV10": -3.09, "optB88-vdW": -2.55, "RPBE": -1.94, "range": "1.15 eV, 44% of their mean size (0.54 eV without RPBE)", "signs": "agree"}, "in_rev-vdW-DF2": {"apart": {"Ir(CH2CHCH2)3*": "C to 1 Ir", "Ir(CH2CHCH2)2*": "Ir to 2 Al and 2 Ir; C to 1 Ir (×3)", "CH2CHCH2*": "C to 1 Ir (×3)"}, "at_the_top": {"bonds_to_the_slab_Å": {"C10–Ir(s)": [2.2], "C15–Ir(s)": [2.22]}, "own_bonds_Å": {"Ir1–C2": 2.21, "Ir1–C5": 2.17, "C2–C5": 1.42, "Ir1–C7": 2.13, "C5–C7": 1.43, "C10–C13": 1.46, "C13–C15": 1.43, "Ir1–C18": 2.19, "Ir1–C21": 2.13, "C18–C21": 1.42, "Ir1–C23": 2.15, "C21–C23": 1.44}, "bader_charge_e": 0.04, "bader_charges_e": {"Ir1": 0.46, "C2": -0.1, "C5": -0.09, "C7": -0.1, "C10": -0.17, "C13": -0.09, "C15": -0.13, "C18": -0.1, "C21": -0.12, "C23": -0.08}, "work_function_eV": {"clean": 5.18, "with_it": 4.08}, "d_band_centre_of_the_bonded_atoms_when_clean_eV": -1.7, "largest_move_of_a_slab_atom_Å": 0.19, "wavenumbers_cm-1": "84i 7 25 41 47 71 79 97 112 127 171 181 263 327 354 363 372 384 391 404 418 448 517 589 744 759 772 773 780 814 862 886 897 903 907 917 923 930 936 942 954 967 971 999 1004 1135 1145 1173 1177 1197 1200 1321 1360 1367 1375 1446 1447 1453 1456 1464 2656 2829 2948 2984 3002 3010 3014 3023 3053 3064 3067 3089 3090 3092 3104", "structure_Å": "Ir1 0.00 0.00 4.08; C2 -0.73 1.82 5.10; H3 0.15 2.26 5.58; H4 -1.35 2.53 4.55; C5 -1.35 0.66 5.65; H6 -2.40 0.46 5.46; C7 -0.47 -0.37 6.13; H8 -0.91 -1.34 6.39; H9 0.40 -0.09 6.73; C10 -0.69 1.32 2.02; H11 0.12 0.54 2.14; H12 -0.48 2.28 2.48; C13 -2.07 0.84 2.13; H14 -2.82 1.57 2.45; C15 -2.46 -0.54 2.07; H16 -3.42 -0.80 2.51; H17 -1.68 -1.29 2.27; C18 1.09 -1.89 4.01; H19 1.55 -2.05 4.99; H20 0.55 -2.76 3.60; C21 1.63 -0.95 3.10; H22 1.58 -1.11 2.01; C23 2.09 0.29 3.68; H24 2.65 0.28 4.62; H25 2.36 1.11 3.01; Ir(s) -0.32 1.60 -0.14; Ir(s) -2.77 -0.11 -0.09"}}, "notes": ["Ir(CH2CHCH2)3* is taken as it lands from the gas, with no full bond from its Ir to the slab. A form with one may be much lower, and may be the one in which it lands on another face.", "Whatever has over nine atoms other than H is in a wider cell than the rest. Each energy is taken against its own cell's clean slab.", "In RPBE the reactant lies above the free molecule at this structure, so that method's rates here mean little."], "doubts": ["Some of these results are doubtful; see the notes after them."], "notes_on_the_results": {"doubts": ["Ir(CH2CHCH2)2* is 0.10 eV higher in rev-vdW-DF2 in the lowest pose found with no bond past the usual limit."]}, "run_times": ["a search for a fragment's poses with the learned potential PET-MAD (137 atoms): 1,326 s on 16 vCPUs (AMD EPYC).", "a search for a step's saddles with the learned potential PET-MAD (137 atoms): 4,321 s on 16 vCPUs (AMD EPYC).", "rev-vdW-DF2 search for a saddle and its ends in our DFT code, with the learned potential PET-MAD choosing the steps (137 atoms): 7,170 s on 16 vCPUs (Intel Xeon).", "rev-vdW-DF2 relaxation of a slab in our DFT code (112 atoms): 81 s on 16 vCPUs (AMD EPYC).", "rev-vdW-DF2 single point on a slab in our DFT code, with a search for lower electronic states, 3 runs (112 to 137 atoms): 55 to 534 s each on 16 vCPUs (AMD EPYC).", "r²SCAN+rVV10 single point on a slab in our DFT code, with a search for lower electronic states, 2 runs (112 to 137 atoms): 202 to 207 s each on 16 vCPUs (AMD EPYC).", "optB88-vdW single point on a slab in our DFT code, with a search for lower electronic states, 2 runs (112 to 137 atoms): 73 to 88 s each on 16 vCPUs (AMD EPYC).", "RPBE single point on a slab in our DFT code, with a search for lower electronic states, 2 runs (112 to 137 atoms): 48 to 84 s each on 16 vCPUs (AMD EPYC).", "searches for saddles and their ends with a learned potential, and not DFT (137 atoms): 30 s on one shared H100.", "rev-vdW-DF2 relaxation of a held top in our DFT code, with the learned potential PET-MAD choosing the steps (137 atoms): 199 s on 16 vCPUs (AMD EPYC).", "rev-vdW-DF2 force constants of an adsorbate by finite differences in our DFT code, 5 runs (137 atoms): 1,014 to 2,183 s each on 16 vCPUs (AMD EPYC, Intel Xeon)."]}